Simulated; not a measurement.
{"formula": "Y2NiPt3Al2", "space_group": "P3m1", "property": "electric field gradients and quadrupole couplings", "method": {"name": "r²SCAN", "program": "our DFT code", "known_error": "These runs use's own PAW data, which differ from the ground state's."}, "notes": ["The gradients are for atoms at rest. Vzz is the tensor's principal value of largest size. A coupling is the size of eQVzz/h, for the isotope's tabulated quadrupole moment Q (Stone, IAEA, INDC(NDS)-0833, 2021). A site's number counts its element's sites in the structure's order.", "Spin–orbit coupling is left out, which can move the gradients at and beside Pt. In our tests it moved some heavy elements' by next to nothing, and Bi's in Bi₂Se₃ by over half."], "caution": "Some of these results are doubtful; see the notes after them.", "values": {"sites": {"Y1": {"Vzz_1e21_V_per_m2": -4.99, "asymmetry": 0.0}, "Y2": {"Vzz_1e21_V_per_m2": -6.79, "asymmetry": 0.0}, "Ni": {"Vzz_1e21_V_per_m2": -1.89, "asymmetry": 0.0, "isotope": "61Ni", "quadrupole_coupling_size_MHz": 7.39, "highest_NQR_line_MHz": 3.69}, "Pt1": {"Vzz_1e21_V_per_m2": -7.4, "asymmetry": 0.0, "Vzz_axis": "along c"}, "Pt2": {"Vzz_1e21_V_per_m2": 9.04, "asymmetry": 0.0, "Vzz_axis": "along c"}, "Pt3": {"Vzz_1e21_V_per_m2": -2.34, "asymmetry": 0.0, "Vzz_axis": "along c"}, "Al1": {"Vzz_1e21_V_per_m2": 3.74, "asymmetry": 0.0, "isotope": "27Al", "quadrupole_coupling_size_MHz": 13.2, "highest_NQR_line_MHz": 3.97}, "Al2": {"Vzz_1e21_V_per_m2": 2.77, "asymmetry": 0.0, "isotope": "27Al", "quadrupole_coupling_size_MHz": 9.84, "highest_NQR_line_MHz": 2.95}}}, "structure": {"cell": {"a": 4.272, "c": 9.193}, "sites": [["Y", "1a", 0, 0, 0], ["Y", "1b", "1/3", "2/3", 0.4925], ["Ni", "1a", 0, 0, 0.3172], ["Pt", "1a", 0, 0, 0.6588], ["Pt", "1b", "1/3", "2/3", 0.179], ["Pt", "1b", "1/3", "2/3", 0.8266], ["Al", "1c", "2/3", "1/3", 0.248], ["Al", "1c", "2/3", "1/3", 0.7446]], "relaxed_in": "r²SCAN", "starting_structure": "a calculated one from the Open Quantum Materials Database"}, "ground_state": {"method": "r²SCAN", "program": "our DFT code", "energy_above_hull_meV_per_atom": 58, "magnetic_order": "none"}, "notes_on_the_results": {"notes": ["At Pt3, a coarser mesh of k-points changes the gradient by 9%.", "By Löwdin's projections in our DFT code, Pt1's d orbitals hold 9.06 electrons, and dxy + dx²−y² − (dxz + dyz)/2 − dz² is −0.07, with z along the axis of Vzz; Pt2's d orbitals hold 9.06 electrons, and dxy + dx²−y² − (dxz + dyz)/2 − dz² is −0.07, with z along the axis of Vzz; Pt3's d orbitals hold 9.07 electrons, and dxy + dx²−y² − (dxz + dyz)/2 − dz² is −0.08, with z along the axis of Vzz. These counts move charge from anions to cations, so they compare only between sites with like neighbours, and to about 0.03 electron. A positive imbalance makes Vzz more positive, but uneven p orbitals, which aren't counted, often outweigh it.", "The gradient at Pt1, Pt2 and Pt3 is what is left of large parts that cancel.", "The gradient at Ni is less sure than the known error says. In our repeats of gradients over 0.3 × 10²¹ V/m² that passed our other checks, our DFT code's and VASP's sizes differed by over a quarter at 17 of 48 sites of Ni, against 4% of the sites of most other elements.", "At Y1, Y2, Ni, Al1 and Al2, a coarser mesh of k-points may change the gradient by up to a quarter, or by 0.04 × 10²¹ V/m² where it is small.", "We haven't compared a gradient at Pt1, Pt2 and Pt3 with measurement, so the known error doesn't cover it."]}, "run_times": {"this_property": ["Our DFT code, r²SCAN single point with electric field gradients (8 atoms, 3,087 k-points): 78 s on 4 vCPUs (Intel Xeon).", "Our DFT code, r²SCAN single point with electric field gradients on a coarser k-mesh as a check (8 atoms, 1,575 k-points): 84 s on 4 vCPUs (Intel Xeon).", "Our DFT code, r²SCAN single point (8 atoms, 882 k-points): 41 s on 4 vCPUs (AMD EPYC).", "Together these used 14 vCPU-minutes."]}}